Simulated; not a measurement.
{"formula": "HfO2", "crystal": "monoclinic HfO2", "space_group": "P2_1/c", "property": "how much a point defect lowers the lattice thermal conductivity", "of": {"defect": "P between the atoms", "charge": 3, "unpaired_electrons": 0, "masses_amu": {"P": 31.0}, "1e20_per_cm3_as_percent_of_the_atoms": 0.11}, "series": ["Defects between the atoms in monoclinic HfO2, at a charge of +3, as scatterers of heat", "P between the atoms in monoclinic HfO2, at each charge, as a scatterer of heat", "P between the atoms in different crystals, at a charge of +3, as a scatterer of heat"], "method": {"programs": "VASP 6.6.1 for the forces, phono3py 4.13 for three-phonon scattering and the Boltzmann equation, FourPhonon 1.3 for four-phonon scattering, and our own scripts for the sum over the three lowest branches, isotope scattering (by Tamura's formula), relaxations, force constants and T-matrix", "steps": ["The defect's spin and starting structure were taken from a separate search of ours in VASP, among several structures. By that search's energies in r²SCAN, set against HSE06's band edges, this is its stable charge for Fermi levels from 1.6 to 3.52 eV above the valence-band top, in a gap of 5.68 eV.", "It was relaxed in r²SCAN in supercells of 72 and 144 sites, and from r²SCAN's structure in HSE06 and in PBEsol in 72, each at that method's own lattice constants, in a uniform background charge. Its distances and stretching constants are given for the large supercell in r²SCAN, and for the small one in the other two.", "In each of those, force constants were calculated for the guest and its first neighbours, and for any far-moved or spin-bearing atoms and their neighbours, by moves of ±0.02 Å, with symmetry used for equivalent atoms. In r²SCAN's small supercell that was done for the nearest 21 atoms, out to about the second neighbours, and every method takes the outer ones' part from there. In r²SCAN's large supercell it was also done for 6 atoms at the ends of the bonds beyond those that the strain weakens most, and every method takes their part from there. HSE06 and PBEsol take the change from the small supercell to the large one from r²SCAN. Further out, to about 9 Å, the change in the force constants comes from the defect's strain and the pure crystal's third-order constants.", "Each phonon's rate of scattering is the T-matrix's, which holds to all orders for one defect in an endless crystal (after Mingo and others, 2010). It's averaged over the defect's orientations, multiplied by the concentration, and added to the phonon's other rates. A rate that is given for a frequency is a weighted mean over the phonons within about 12% of it, each scaled to it as the fourth power (or within about 20% and as the square, for the pure crystal's). So near a sharp resonance it can be far from the rate at that very frequency. Mass and bonds interfere, so their separate parts don't add up to the whole. A resonance here is a frequency at which one scattering channel's phase shift rises through an odd multiple of π/2, where that channel scatters as strongly as it can. It may be sharp or very broad, and is counted only if the shift goes on by at least 0.1π before it falls back. The shifts are found with the crystal's spectrum smoothed over about 0.2% of its highest frequency, so a resonance that needs a sharper feature of that spectrum, such as a flat band's edge, isn't counted. In 200 tests on coarser grids of frequencies and wavevectors, 96% gave the same result within 3%. In the others the lowest resonance moved by up to 60%, or was found on only one grid.", "The pure crystal was relaxed in each method, at 0 K and with no thermal expansion. HSE06's was relaxed in r²SCAN with the hybrid's change in the forces and stress added, as found in a supercell of 72 atoms.", "Its harmonic force constants come from moving each atom by ±0.02 Å, in r²SCAN in a supercell of 144 atoms. HSE06's and PBEsol's are those, plus the method's own difference from r²SCAN in 72 atoms. Each supercell has one k-point, away from Γ, and a cutoff of 420 eV. The dipoles' long-range part has VASP's Born charges in PBEsol, and the electronic permittivity in r²SCAN from our DFT code. It's multiplied by 1.03 in HSE06 and 0.92 in PBEsol, as fitted to their distant force constants.", "Its third- and fourth-order constants were fitted to the forces in small, randomly shaken supercells, in r²SCAN and in PBEsol. HSE06 has no fit of its own. It takes r²SCAN's, with the third order multiplied by 1.02, the ratio of the two methods' cubic forces in one shaken supercell.", "The conductivity is the lattice's alone, with three-phonon, four-phonon and natural isotope scattering, and is a mean over directions unless one is named. Relaxation times were summed over a mesh of 2,197 wavevectors, except in the three lowest branches, which our own script summed over 6,000 distinct ones that crowd towards Γ. There the three- and four-phonon rates are interpolated, with the three-phonon ones near Γ calculated on meshes two and four times as fine. For longer waves than were calculated, both are taken to fall as the square of the frequency. What the full solution of the Boltzmann equation adds to the relaxation times' result was taken from a mesh of 125 wavevectors, and the tunnelling between branches was added."], "known_error": "This method missed our pass mark against measurements at 300 K. For 11 impurities that give few free carriers, r²SCAN's added thermal resistivity is typically off by a factor of 1.6, either way, where the mark was 1.5. The worst three are off by 2.5 to 3, and the conductivity itself typically by 22%. Of 21 pairs of their samples that differ clearly, 15 are in the right order. A twelfth impurity gave no result. No oxide or interstitial is in that check. It's much worse for dopants that give free carriers. For five in Si, 3C-SiC and GaN, the measured added resistivity is typically four times r²SCAN's, and can be far more, probably because the carriers' own scattering is left out. So these values aren't those of a crystal with that many free carriers. The change in the force constants is cut off beyond the nearest atoms, in every method alike. Against r²SCAN's own forces for a frozen sound wave, on ten dopants, that put the bonds' part of the scattering off by about 10% in the middle of the acoustic band, and by a typical factor of 1.5 (2.7 at worst) at the lowest frequencies tested, either way. Against published calculations of 12 defects, r²SCAN's added resistivity is within 40% for nine. For three shallow dopants it's about two to four times smaller than theirs, which we haven't explained."}, "results": {"r²SCAN": {"mean_conductivity_at_300_K_without_free_carriers_W_per_m_K": {"pure": 13.1, "1e17 per cm³": 13.1, "1e18 per cm³": 13.0, "1e19 per cm³": 12.6, "1e20 per cm³": 9.86, "1e21 per cm³": 5.04}, "defects_per_cm3_that_lower_it_by": {"a tenth": 2.9e+19, "half": 4.6e+20}, "with_1e20_defects_per_cm3": {"fall_at_300_K_percent": 25, "added_thermal_resistivity_at_300_K_m_K_per_kW": 25, "conductivity_at_300_K_with_part_of_the_scattering_W_per_m_K": {"the change of the bonds alone, as if the guest had no mass": 9.87}, "other_conductivities_W_per_m_K": {"along a, at 300 K": {"pure": 13.1, "with_defects": 9.9}, "along b, at 300 K": {"pure": 14.9, "with_defects": 11.1}, "across a and b, at 300 K": {"pure": 11.2, "with_defects": 8.58}, "at 200 K": {"pure": 21.7, "with_defects": 14.0}, "at 400 K": {"pure": 9.51, "with_defects": 7.75}, "at 600 K": {"pure": 6.32, "with_defects": 5.56}, "with boundaries that limit free paths to 20 nm, at 300 K": {"pure": 5.41, "with_defects": 4.26}, "with boundaries that limit free paths to 100 nm, at 300 K": {"pure": 8.42, "with_defects": 6.19}, "with boundaries that limit free paths to 1000 nm, at 300 K": {"pure": 11.4, "with_defects": 8.32}}, "below_which_half_of_the_heat_is_carried_by_relaxation_times_at_300_K": {"frequency_THz": {"pure": 2.3}, "free_path_nm": {"pure": 41}}, "mean_scattering_rates_of_phonons_at_300_K_per_ns": {"1.5 THz": {"by_the_defects": 6.5, "by_their_bonds_alone": 6.5, "in_the_pure_crystal": 40}, "2 THz": {"by_the_defects": 24, "by_their_bonds_alone": 23, "in_the_pure_crystal": 61}, "3 THz": {"by_the_defects": 110, "by_their_bonds_alone": 100, "in_the_pure_crystal": 120}, "4 THz": {"by_the_defects": 140, "by_their_bonds_alone": 140, "in_the_pure_crystal": 180}, "6 THz": {"by_the_defects": 160, "by_their_bonds_alone": 160, "in_the_pure_crystal": 330}, "8 THz": {"by_the_defects": 200, "by_their_bonds_alone": 190, "in_the_pure_crystal": 670}}}, "lowest_resonance": {"frequency_THz": 4.5}, "the_guest's_neighbours": [{"to": "1 O", "distance_Å": 1.58, "stretching_constant_eV_per_Å2": 25.8}, {"to": "2 O", "distance_Å": 1.6, "stretching_constant_eV_per_Å2": 21.3}, {"to": "1 Hf", "distance_Å": 2.45, "stretching_constant_eV_per_Å2": 17.0}, {"to": "1 O", "distance_Å": 2.51, "stretching_constant_eV_per_Å2": -0.7}], "principal_stiffnesses_against_moving_that_atom_alone_eV_per_Å2": {"P": [35.8, 42.5, 49.6]}}, "HSE06": {"mean_conductivity_at_300_K_without_free_carriers_W_per_m_K": {"pure": 13.0, "1e17 per cm³": 13.0, "1e18 per cm³": 13.0, "1e19 per cm³": 12.5, "1e20 per cm³": 9.73, "1e21 per cm³": 4.95}, "defects_per_cm3_that_lower_it_by": {"a tenth": 2.8e+19, "half": 4.4e+20}, "with_1e20_defects_per_cm3": {"fall_at_300_K_percent": 25, "added_thermal_resistivity_at_300_K_m_K_per_kW": 26, "conductivity_at_300_K_with_part_of_the_scattering_W_per_m_K": {"the change of the bonds alone, as if the guest had no mass": 9.74}, "other_conductivities_W_per_m_K": {"along a, at 300 K": {"pure": 13.2, "with_defects": 9.85}, "along b, at 300 K": {"pure": 14.6, "with_defects": 10.7}, "across a and b, at 300 K": {"pure": 11.4, "with_defects": 8.62}, "at 200 K": {"pure": 21.7, "with_defects": 13.8}, "at 400 K": {"pure": 9.49, "with_defects": 7.67}, "at 600 K": {"pure": 6.31, "with_defects": 5.53}, "with boundaries that limit free paths to 20 nm, at 300 K": {"pure": 5.4, "with_defects": 4.22}, "with boundaries that limit free paths to 100 nm, at 300 K": {"pure": 8.4, "with_defects": 6.11}, "with boundaries that limit free paths to 1000 nm, at 300 K": {"pure": 11.3, "with_defects": 8.2}}, "below_which_half_of_the_heat_is_carried_by_relaxation_times_at_300_K": {"frequency_THz": {"pure": 2.3}, "free_path_nm": {"pure": 41}}, "mean_scattering_rates_of_phonons_at_300_K_per_ns": {"1.5 THz": {"by_the_defects": 6.7, "by_their_bonds_alone": 6.7, "in_the_pure_crystal": 40}, "2 THz": {"by_the_defects": 26, "by_their_bonds_alone": 26, "in_the_pure_crystal": 61}, "3 THz": {"by_the_defects": 110, "by_their_bonds_alone": 110, "in_the_pure_crystal": 120}, "4 THz": {"by_the_defects": 140, "by_their_bonds_alone": 140, "in_the_pure_crystal": 190}, "6 THz": {"by_the_defects": 170, "by_their_bonds_alone": 170, "in_the_pure_crystal": 330}, "8 THz": {"by_the_defects": 200, "by_their_bonds_alone": 190, "in_the_pure_crystal": 670}}}, "lowest_resonance": {"frequency_THz": 4.5}, "the_guest's_neighbours": [{"to": "1 O", "distance_Å": 1.58, "stretching_constant_eV_per_Å2": 27.2}, {"to": "2 O", "distance_Å": 1.6, "stretching_constant_eV_per_Å2": 21.7}, {"to": "1 Hf", "distance_Å": 2.44, "stretching_constant_eV_per_Å2": 18.1}, {"to": "1 O", "distance_Å": 2.48, "stretching_constant_eV_per_Å2": -1.0}], "principal_stiffnesses_against_moving_that_atom_alone_eV_per_Å2": {"P": [37.6, 44.6, 51.3]}}, "PBEsol": {"mean_conductivity_at_300_K_without_free_carriers_W_per_m_K": {"pure": 13.2, "1e17 per cm³": 13.2, "1e18 per cm³": 13.2, "1e19 per cm³": 12.7, "1e20 per cm³": 9.94, "1e21 per cm³": 5.08}, "defects_per_cm3_that_lower_it_by": {"a tenth": 2.9e+19, "half": 4.6e+20}, "with_1e20_defects_per_cm3": {"fall_at_300_K_percent": 25, "added_thermal_resistivity_at_300_K_m_K_per_kW": 25, "conductivity_at_300_K_with_part_of_the_scattering_W_per_m_K": {"the change of the bonds alone, as if the guest had no mass": 9.96}, "other_conductivities_W_per_m_K": {"along a, at 300 K": {"pure": 13.0, "with_defects": 9.83}, "along b, at 300 K": {"pure": 15.4, "with_defects": 11.4}, "across a and b, at 300 K": {"pure": 11.3, "with_defects": 8.55}, "at 200 K": {"pure": 22.2, "with_defects": 14.3}, "at 400 K": {"pure": 9.56, "with_defects": 7.77}, "at 600 K": {"pure": 6.33, "with_defects": 5.56}, "with boundaries that limit free paths to 20 nm, at 300 K": {"pure": 5.37, "with_defects": 4.21}, "with boundaries that limit free paths to 100 nm, at 300 K": {"pure": 8.44, "with_defects": 6.18}, "with boundaries that limit free paths to 1000 nm, at 300 K": {"pure": 11.4, "with_defects": 8.34}}, "below_which_half_of_the_heat_is_carried_by_relaxation_times_at_300_K": {"frequency_THz": {"pure": 2.3}, "free_path_nm": {"pure": 42}}, "mean_scattering_rates_of_phonons_at_300_K_per_ns": {"1.5 THz": {"by_the_defects": 7.1, "by_their_bonds_alone": 7.0, "in_the_pure_crystal": 40}, "2 THz": {"by_the_defects": 25, "by_their_bonds_alone": 25, "in_the_pure_crystal": 60}, "3 THz": {"by_the_defects": 110, "by_their_bonds_alone": 100, "in_the_pure_crystal": 120}, "4 THz": {"by_the_defects": 140, "by_their_bonds_alone": 140, "in_the_pure_crystal": 180}, "6 THz": {"by_the_defects": 160, "by_their_bonds_alone": 160, "in_the_pure_crystal": 320}, "8 THz": {"by_the_defects": 190, "by_their_bonds_alone": 190, "in_the_pure_crystal": 670}}}, "lowest_resonance": {"frequency_THz": 4.5}, "the_guest's_neighbours": [{"to": "1 O", "distance_Å": 1.6, "stretching_constant_eV_per_Å2": 24.1}, {"to": "2 O", "distance_Å": 1.63, "stretching_constant_eV_per_Å2": 18.3}, {"to": "1 Hf", "distance_Å": 2.43, "stretching_constant_eV_per_Å2": 16.9}, {"to": "1 O", "distance_Å": 2.46, "stretching_constant_eV_per_Å2": -0.8}], "principal_stiffnesses_against_moving_that_atom_alone_eV_per_Å2": {"P": [32.5, 38.9, 46.2]}}}, "agreement": "At 300 K, 1e20 of these defects per cm³ lower the mean conductivity by 25% in r²SCAN, 25% in HSE06 and 25% in PBEsol. So the methods agree closely on the added resistivity, whose largest value is 1.05 times the smallest. The lowest resonance is at 4.5 THz in r²SCAN, 4.5 THz in HSE06 and 4.5 THz in PBEsol.", "structure": {"host": {"cell_in_Å": {"r²SCAN": {"a": 5.09, "b": 5.158, "c": 5.266, "β": 99.473}, "HSE06": {"a": 5.091, "b": 5.147, "c": 5.263, "β": 99.523}, "PBEsol": {"a": 5.075, "b": 5.156, "c": 5.243, "β": 99.625}}, "sites_in_r²SCAN": [["Hf", "4e", 0.2237, 0.0417, 0.2922], ["O", "4e", 0.0523, 0.7422, 0.5209], ["O", "4e", 0.4295, 0.1655, 0.6568]], "starting_structure": "a measured one from the Crystallography Open Database"}, "the_guest's_place_in_r²SCAN_as_fractions_of_the_cell": [0.814, 0.541, 0.04], "nearby_atoms_in_r²SCAN_in_Å_from_the_guest_with_x_along_a_and_y_in_the_plane_of_a_and_b": [["P", 0.0, 0.0, 0.0], ["O", -0.93, 0.51, -1.17], ["O", 0.68, -1.37, -0.48], ["O", 1.21, 1.04, -0.2], ["Hf", -1.18, -0.26, 2.13], ["O", -2.21, -1.04, 0.6], ["O", -1.54, 1.63, 1.59], ["O", 0.35, -1.57, 2.36], ["Hf", 2.47, -0.44, -1.45], ["O", 0.69, 1.02, 2.62], ["Hf", 0.13, 2.28, -1.86], ["Hf", -2.9, -0.46, -1.32], ["O", -1.65, -1.95, -1.97], ["O", 3.01, -1.08, 0.5], ["O", 1.68, 1.04, -2.75], ["Hf", 1.84, 2.56, 1.37]]}, "notes": {"on all the methods": ["These values are for this defect alone, spread at random, with no clusters or precipitates. The higher concentrations may be far more than the crystal can dissolve.", "A charged defect comes with free carriers or with other defects that balance its charge, and their own scattering is left out, as is any heat that carriers conduct. For a shallow dopant, the free carriers can scatter more than the dopant does.", "The charge's pull on the ions is included only within the supercell. In 16 tests in r²SCAN, carrying it on to 11 Å by Coulomb's law typically raised the added resistivity by about 10% (from −4 to +21%), so it's probably a little low here, unless other charges screen that pull. The rates at the lowest frequencies typically rose by half, and at most nearly threefold, while some others fell. In 56 more tests it moved the lowest resonance by over 10% in about a tenth, and at most by a factor of two.", "Spin–orbit coupling is left out.", "In r²SCAN, the added resistivity at 1e20 per cm³ changes by 0.81% without the finest mesh of wavevectors, by relaxation times, and by 1.2% if the second neighbours' own force constants come from the strain alone.", "One of the pure crystal's shear moduli can be found from its long waves in two ways, which elasticity requires to agree. As speeds of sound, they differ by 9% in r²SCAN, probably from errors in the supercell's most distant force constants. ", "The fit of r²SCAN's third-order constants leaves 9.4% of the cubic forces unexplained, against 3 to 6% in most of our crystals, so the pure crystal's scattering is less sure.", "The pure crystal's own force constants and scattering rates were calculated once beforehand, in 731 core-hours, which the runs below leave out.", "VASP prints its BRMIX warning once in a charged cell's first, rough run, since that starts from neutral atoms' density. That one is harmless."]}, "run_times": ["r²SCAN relaxation in VASP (73 atoms): 778 s on 16 vCPUs (AMD EPYC).", "r²SCAN force constants in VASP, 5 runs (73 atoms): 471 to 2,611 s each on 16 vCPUs (AMD EPYC, Intel Xeon).", "the change in the force constants, and the supercell's stability, 5 runs: 1 to 2 s each on 4 vCPUs (AMD EPYC, Intel Xeon).", "r²SCAN relaxation in VASP, 2 runs (145 atoms): 362 to 1,562 s each on 32 vCPUs (AMD EPYC).", "r²SCAN force constants in VASP, 9 runs (145 atoms): 1,469 to 3,395 s each on 32 vCPUs (AMD EPYC, Intel Xeon).", "the T-matrix, and the Boltzmann equation in phono3py, 3 runs: 170 to 204 s each on 16 vCPUs (Intel Xeon).", "the scattering's phase shifts, for any resonances, 3 runs: 65 to 116 s each on 16 vCPUs (AMD EPYC, Intel Xeon).", "HSE06 relaxation in VASP, 2 runs (73 atoms): 971 to 1,795 s each on 16 vCPUs (AMD EPYC).", "HSE06 force constants in VASP, 11 runs (73 atoms): 1,756 to 2,994 s each on 16 vCPUs (AMD EPYC, Intel Xeon).", "PBEsol relaxation in VASP (73 atoms): 198 s on 16 vCPUs (AMD EPYC).", "PBEsol force constants in VASP (73 atoms): 2,359 s on 16 vCPUs (Intel Xeon)."]}